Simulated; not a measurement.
{"formula": "MgCuP", "space_group": "P6_3mc", "property": "elastic stiffness", "method": {"name": "r²SCAN, from the stresses under strains of about 1% with the atoms relaxed, at 0 K", "program": "dft", "known_error": "In our tests of r²SCAN on semiconductors and insulators without moments, the bulk modulus was typically 6% from the measured one (167 crystals), and the shear modulus 4%, mostly too high (57)."}, "notes": ["The constants are the independent ones, in Voigt's notation, with x along a and y in the plane of a and b.", "The first three moduli are a polycrystal's, as Hill's means of Reuss's and Voigt's bounds, and they give the sound speeds and the Debye temperature. The hydrostatic bulk modulus is a single crystal's, in the limit of zero pressure. The minimum conductivity is Cahill's estimate of what vibrations alone would carry in the same solid fully disordered, at high temperature, and isn't the crystal's.", "An elastically stable crystal can still have unstable vibrations."], "caution": "The crystal's structure or ground state is in some doubt; see the notes after the results.", "structure": {"cell": {"a": 3.955, "c": 6.577}, "sites": [["Mg", "2a", 0, 0, 0], ["Cu", "2b", "1/3", "2/3", 0.2012], ["P", "2b", "1/3", "2/3", 0.8003]], "relaxed_in": "r²SCAN", "starting_structure": "a calculated one from the Open Quantum Materials Database"}, "values": {"bulk_modulus_GPa": 96.4, "shear_modulus_GPa": 45.2, "young_modulus_GPa": 117, "poisson_ratio": 0.3, "elastically_stable": true, "elastic_constants_GPa": {"C11": 174, "C12": 97.0, "C13": 57.3, "C33": 124, "C44": 51.9}, "density_g_per_cm3": 4.43, "hydrostatic_bulk_modulus_GPa": 93.3, "bulk_modulus_bounds_GPa": [93.3, 99.5], "shear_modulus_bounds_GPa": [44.6, 45.9], "universal_anisotropy_index": 0.22, "bulk_over_shear_modulus": 2.13, "young_moduli_along_x_y_z_GPa": [114, 114, 99.6], "linear_compressibilities_along_x_y_z_per_TPa": [2.46, 2.46, 5.8], "longitudinal_sound_speed_km_per_s": 5.95, "transverse_sound_speed_km_per_s": 3.2, "mean_sound_speed_km_per_s": 3.57, "debye_temperature_K": 432, "minimum_lattice_thermal_conductivity_W_per_m_K": 1.1}, "ground_state": {"method": "r²SCAN", "program": "dft", "energy_above_hull_meV_per_atom": 48, "magnetic_order": "none"}, "notes_on_the_results": {"notes": ["The remaining notes are on the crystal's structure and ground state.", "The crystal lies 48 meV per atom above another structure of this formula, one from the Materials Project in space group Pnma.", "At its size, the gap in r²SCAN is typically 20 to 40% too narrow, by our tests, and can be under half the real one."]}, "run_times": {"this_property": ["r²SCAN relaxation in a fixed cell for the elastic constants, 3 runs (6 atoms, 847 k-points): from 13 s (1 step) to 35 s (4 steps) on 4 vCPUs (Intel Xeon), summing to 83 s.", "r²SCAN relaxation in a fixed cell for the elastic constants, 2 runs (6 atoms, 847 k-points, 4 steps): 11 to 41 s each on 16 vCPUs.", "Together these used 19 vCPU-minutes."]}}